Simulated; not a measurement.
{"formula": "Mg2MoRu", "space_group": "P4mm", "property": "orbital make-up of the electronic states", "method": {"name": "r²SCAN, with Löwdin's projections of the states", "program": "our DFT code", "known_error": "In our tests on 61 crystals, our DFT code and VASP agreed within 0.05 eV on a centre and 1 point on a share nine times in ten, but another choice of orbitals often changes a share by 10 to 60% of itself, and typically moves a centre by 0.1 eV, or by 0.3 for an early metal's d and 0.7 for a metal's p."}, "notes": ["Our DFT code projects the states on free atoms' orbitals, made orthogonal by Löwdin's method, and our own script averages over energy, so counts and shares are approximate.", "A shell's centre is the mean energy of the middle 80% of its filled states, over all its element's atoms, and its marks are the means around their 10% and 90% points. Its count includes its share of the bonds, so a formally empty shell has one too.", "Energies are from the Fermi level, and states are counted down to −12 eV, or −17 for Mo 4d. A shell may have gaps between its marks, so its centre is a mean and needn't be a level. Weight in a distant band can pull a mark far out, and the centre too.", "Densities of states are of both spins, and are converged to about 5%, except beside narrow peaks and in dips. Those at the Fermi level are averaged over about 0.1 eV, so beside a steep edge they take in its tail.", "The rest of the states lies in shells that aren't named, such as most elements' outer s, or in no orbital, as between the atoms. Most metals' empty p shells aren't projected on, so their neighbours' counts and shares take in part of that weight."], "structure": {"cell": {"a": 3.076, "c": 7.186}, "sites": [["Mg", "1a", 0, 0, 0], ["Mg", "1b", 0.5, 0.5, 0.306], ["Mo", "1a", 0, 0, 0.5685], ["Ru", "1b", 0.5, 0.5, 0.7584]], "relaxed_in": "r²SCAN", "starting_structure": "a calculated one from the Alexandria database"}, "values": {"filled_shells": {"Mo 4d": {"electrons_per_atom": 5.5, "centre_eV": -2.44, "lower_mark_eV": -4.6, "upper_mark_eV": -0.6}, "Ru 4d": {"electrons_per_atom": 7.5, "centre_eV": -2.88, "lower_mark_eV": -4.6, "upper_mark_eV": -1.1}}, "states_at_the_fermi_level_per_eV_per_atom": 0.3, "mean_states_per_eV_per_atom_in_ranges_from_the_fermi_level": {"−1.5 to 0 eV": 0.7, "−0.3 to 0 eV": 0.29, "0 to 0.3 eV": 0.32, "0 to 1.5 eV": 0.6}, "shares_at_the_fermi_level_percent": {"Mo 4d": 50, "Ru 4d": 28, "the rest": 22}, "states_at_the_fermi_level_per_eV_per_atom_of_its_element": {"Mo 4d": 0.59, "Ru 4d": 0.33}}, "ground_state": {"method": "r²SCAN", "program": "our DFT code", "energy_above_hull_meV_per_atom": 85, "magnetic_order": "none"}, "notes_on_the_results": {"notes": ["Within 1.5 eV of the Fermi level the density of states, per eV and atom and averaged over about 0.1 eV, is highest (1.12) at −0.75 eV. It stays above half of that from −1.33 to −0.43 eV. Within 1.5 eV of the Fermi level it is lowest (0.29) at −0.20 eV."]}, "run_times": {"this_property": ["Our DFT code, r²SCAN single point with density of states (4 atoms, 720 k-points, 3,969-point k-mesh for the density of states): 48 s on 4 vCPUs (Intel Xeon)."]}}